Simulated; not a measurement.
{"formula": "Sc4Ni2CuAg", "space_group": "R-3m", "property": "electric field gradients and quadrupole couplings", "method": {"name": "r²SCAN", "program": "our DFT code", "known_error": "In our tests on 74 crystals, 83 quadrupole couplings of various elements lay typically 10% from the measured ones, and within 25% four times in five, though small ones can be far off."}, "notes": ["The gradients are for atoms at rest. Vzz is the tensor's principal value of largest size. A coupling is the size of eQVzz/h, for the isotope's tabulated quadrupole moment Q (Stone, IAEA, INDC(NDS)-0833, 2021). A site's number counts its element's sites in the structure's order.", "The gradient at Ni is less sure than the known error says. In our repeats of gradients over 0.3 × 10²¹ V/m² that passed our other checks, our DFT code's and VASP's sizes differed by over a quarter at 17 of 48 sites of Ni and 12 of 44 of Ir, against 4% of all others."], "caution": "Some of these results are doubtful; see the notes after them.", "values": {"sites": {"Sc1": {"Vzz_1e21_V_per_m2": 0.12, "asymmetry": 0.0, "isotope": "45Sc", "quadrupole_coupling_size_MHz": 0.616, "highest_NQR_line_MHz": 0.132}, "Sc2": {"Vzz_1e21_V_per_m2": -0.18, "asymmetry": 0.0, "isotope": "45Sc", "quadrupole_coupling_size_MHz": 0.957, "highest_NQR_line_MHz": 0.205}, "Ni": {"Vzz_1e21_V_per_m2": -0.07, "asymmetry": 0.0, "isotope": "61Ni", "quadrupole_coupling_size_MHz": 0.292, "highest_NQR_line_MHz": 0.146}, "Cu": {"Vzz_1e21_V_per_m2": 0.71, "asymmetry": 0.0, "Vzz_axis": "along c (towards a neighbouring Sc)", "isotope": "63Cu", "quadrupole_coupling_size_MHz": 3.8, "highest_NQR_line_MHz": 1.9}, "Ag": {"Vzz_1e21_V_per_m2": -1.55, "asymmetry": 0.0}}}, "structure": {"cell": {"a": 4.577, "c": 22.465}, "sites": [["Sc", "6c", 0, 0, 0.1212], ["Sc", "6c", 0, 0, 0.3717], ["Ni", "6c", 0, 0, 0.2502], ["Cu", "3a", 0, 0, 0], ["Ag", "3b", 0, 0, 0.5]], "relaxed_in": "r²SCAN", "starting_structure": "a calculated one from the Alexandria database"}, "ground_state": {"method": "r²SCAN", "program": "our DFT code", "energy_above_hull_meV_per_atom": 32, "magnetic_order": "none"}, "notes_on_the_results": {"notes": ["By Löwdin's projections, Cu's d orbitals hold 9.69 electrons, and dxy + dx²−y² − (dxz + dyz)/2 − dz² is 0.00, with z along the axis of Vzz. These counts move charge from anions to cations, so they compare only between sites with like neighbours, and to about 0.03 electron. A positive imbalance makes Vzz more positive, but uneven p orbitals, which aren't counted, often outweigh it.", "At Sc1, Sc2, Ni and Ag, a coarser mesh of k-points may change the gradient by up to a quarter, or by 0.04 × 10²¹ V/m² where it is small."]}, "run_times": {"this_property": ["Our DFT code, r²SCAN single point with electric field gradients (8 atoms, 2,916 k-points): 19 s on 16 vCPUs (AMD EPYC).", "Our DFT code, r²SCAN single point with electric field gradients (8 atoms, 1,372 k-points): 32 s on 4 vCPUs (AMD EPYC).", "Our DFT code, r²SCAN single point (8 atoms, 864 k-points): 31 s on 4 vCPUs (AMD EPYC).", "Together these used 9.3 vCPU-minutes."]}}